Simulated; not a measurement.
{"material": "Pm-3m TmIn₃(100) on Pm-3m YZn(100)", "family": "joints between two conductors", "design": {"substrate": "YZn", "film": "TmIn3", "fit": 1}, "method": "One abrupt interface between two stoichiometric slabs in vacuum, at 0 K, with the film strained to the substrate. Indices are on the axes of each space group's standard setting. Each crystal was relaxed beforehand in r²SCAN+rVV10 in VASP. The learned potential PET-MAD ranked its faces and endings, and with D3 chose the arrangement, and but for magnetic metals and some other magnets set the film's thinning and inner displacements and each slab's far face, which DFT holds as they are. r²SCAN+rVV10 in our DFT code (PAW, 480 eV, dipole correction) relaxed up to 6 Å on each side of the interface, and the same atoms of each slab alone, for up to three pairs of endings. The values are those of the pair with the highest work of separation less the cost of its two cuts, which is the potential's less what the bare slabs gain in DFT.", "check_against_measurements": {"summary": "The works were compared with published values for 30 pairs. The 6 pairs of solid elements, whose values rest on estimated surface energies, were 0.27 J/m² off (root mean square), but the 24 of a metal on a carbide, nitride or boride, mostly measured as liquid drops and then raised by 28% (the median by which the solid metals' calculated surface energies exceed their liquids' measured surface tensions), were 1.3 J/m² too high on average, and their differences hardly beat predicting none (1.15 against 1.26 J/m²). The work functions of 41 faces, nearly all of elements, were 0.31 eV off, and 0.11 eV too low on average. Works between other compounds, and the distance, are unchecked. About a fifth of the library was added after this comparison: most of its magnets, ordered alloys and semimetals, every crystal of over 24 atoms, and those with Pr, Nd or a noble gas.", "properties": {"work of separation": {"bar": "missed, with an error in a change of 1.18 J/m², against a bar of 0.45 and 1.44 for predicting no change", "least_change_taken_as_resolved": "1.45 J/m²"}, "contact potential": {"bar": "missed, with an error in a change of 0.41 eV, against a bar of 0.30 and 0.82 for predicting no change", "least_change_taken_as_resolved": "0.45 eV"}}}, "known_limit": "Where our DFT code holds a lanthanide's 4f shell in the core, it uses pslibrary's PAW files with an added f projector. That projector was set by agreement with VASP, so a repeat in VASP isn't wholly independent.", "warnings": ["The 4f electrons of Tm are held in the core, as for a trivalent atom, by pslibrary's PAW files with an added f projector that was set by agreement with VASP.", "Nothing tests how far the two crystals would react in time, or whether this interface could be grown. Other faces, endings or oxygen contents can give very different values."], "substrate": {"formula": "YZn", "space_group": "Pm-3m", "lattice_lengths_A": [3.553, 3.553, 3.553], "face": "(100)", "cells_in_the_ending": 1, "outer_planes_before_relaxing": "Y, Zn at 1.8 Å", "on_the_relaxed_bare_face": "each element's outermost atom lies at a depth of 0.0 Å for Y and 1.6 Å for Zn", "bare_work_function_eV": 3.17}, "film": {"formula": "TmIn3", "space_group": "Pm-3m", "lattice_lengths_A": [4.554, 4.554, 4.554], "face": "(100)", "cells_in_the_ending": 1, "outer_planes_before_relaxing": "In₂, TmIn at 2.3 Å", "on_the_relaxed_bare_face": "each element's outermost atom lies at a depth of 0.0 Å for In and 2.6 Å for Tm", "note": "The lattice lengths are the unstrained crystal's, and the bare levels the strained film's.", "bare_work_function_eV": 4.29}, "fit": "5 cells of TmIn₃(100) on 8 of YZn(100), with [02-1] along [011], in 101.0 Å² and 124 atoms; the film is strained by −1.3% and −1.3% in the plane and +1.4% along its normal", "values": {"work_of_separation_J_per_m2": 2.41, "shortest_distance_across_A": 3.06, "contact_potential_eV": 1.12}, "standard_errors": {}, "definitions": {"work_of_separation_J_per_m2": "The energy to part the interface into two relaxed slabs, with the film still strained.", "shortest_distance_across_A": "The shortest distance between an atom of the substrate and one of the film.", "contact_potential_eV": "The film's work function less the substrate's, on the bare faces that join."}, "search": ["the learned potential PET-MAD, with D3's dispersion, relaxed 32 placings of 4 pairs of endings, and has a work of separation of 2.37 J/m² for this one", "YZn ends, before relaxing and in one cell of its face, in Y, Zn at 1.8 Å", "TmIn₃ ends, before relaxing and in one cell of its face, in In₂, TmIn at 2.3 Å", "the potential has no spin, and was given Y in place of Tm"], "other_endings": ["in the same DFT with YZn ending in Zn, Y at 1.8 Å and TmIn₃ ending in TmIn, In₂ at 2.3 Å, which ranks 0.27 J/m² behind: contact potential −0.56 eV and work of separation 2.13 J/m², with a bare work function of 4.23 eV for YZn, a bare work function of 3.67 eV for TmIn₃ and In–Zn nearest across (its joined cell's furthest atom, of Y, moved 0.72 Å)", "in the same DFT with YZn ending in Zn, Y at 1.8 Å, which ranks 0.27 J/m² behind: contact potential +0.06 eV and work of separation 2.13 J/m², with a bare work function of 4.23 eV for YZn and In–Zn nearest across (its joined cell's furthest atom, of Y, moved 0.90 Å)"], "bonding": "shortest distance across 3.06 Å (In–Y, the film's atom first); contacts within 1.17 times their covalent radii and 0.7 Å of both atoms' shortest: In–Y 27.7 per nm² at 3.06–3.58 Å", "structure": {"cell_A": [[7.106, 7.106, 0.0], [-7.106, 7.106, 0.0], [0.0, 0.0, 40.32]], "symbols": "Zn Y Zn Y Zn Y Zn Y Zn Y Zn Y Zn Y Zn Y Zn Y Zn Y Zn Y Zn Y Zn Y Zn Y Zn Y Zn Y Zn Y Zn Y Zn Y Zn Y Zn Y Zn Y Zn Y Zn Y Zn Y Zn Y Zn Y Zn Y Zn Y Zn Y Zn Y Zn Y Tm In In In Tm In In In Tm In In In Tm In In In Tm In In In Tm In In In Tm In In In Tm In In In Tm In In In Tm In In In Tm In In In Tm In In In Tm In In In Tm In In In Tm In In In", "substrate_atoms": 64, "positions_from_the_learned_potential_A": [[-1.78, 5.33, 6.86], [3.55, 10.65, 8.46], [-1.77, 5.33, 10.25], [-3.55, 3.55, 12.02], [-1.78, 5.33, 13.79], [-3.49, 3.51, 15.59], [-1.76, 5.34, 17.48], [3.05, 11.11, 19.23], [-1.78, 8.88, 6.86], [-3.55, 7.1, 8.46], [-1.77, 8.88, 10.25], [-3.55, 7.11, 12.02], [-1.78, 8.88, 13.79], [-3.6, 7.03, 15.61], [-1.81, 8.89, 17.05], [-3.12, 7.66, 19.25], [-5.33, 8.88, 6.86], [-0.0, 14.21, 8.46], [-5.33, 8.88, 10.25], [0.0, 0.0, 12.02], [1.78, 1.78, 13.79], [-0.03, 0.05, 15.54], [1.78, 1.79, 17.33], [-6.63, 6.7, 19.1], [1.78, 5.33, 6.86], [-0.0, 3.55, 8.46], [1.78, 5.33, 10.25], [0.0, 3.55, 12.02], [1.78, 5.33, 13.79], [0.05, 3.62, 15.59], [1.77, 5.37, 17.05], [-0.42, 3.02, 19.24], [1.78, 8.88, 6.86], [-0.0, 7.1, 8.46], [1.78, 8.88, 10.25], [0.0, 7.11, 12.02], [1.78, 8.88, 13.79], [-0.06, 7.15, 15.59], [1.78, 8.89, 17.33], [0.52, 6.68, 19.25], [1.78, 12.43, 6.86], [-0.0, 10.65, 8.46], [-5.33, 5.33, 10.25], [-0.0, 10.66, 12.02], [-5.33, 5.33, 13.79], [0.03, 10.7, 15.53], [1.74, 12.38, 17.05], [-0.41, 10.21, 19.09], [-1.78, 12.43, 6.86], [-3.55, 10.65, 8.46], [-1.77, 12.44, 10.25], [3.55, 3.55, 12.02], [5.33, 5.33, 13.79], [-3.51, 10.61, 15.55], [-1.76, 12.45, 17.38], [3.1, 3.98, 19.09], [5.33, 8.88, 6.86], [3.55, 7.1, 8.46], [-1.77, 1.78, 10.25], [3.55, 7.11, 12.02], [-1.78, 1.78, 13.79], [3.52, 7.06, 15.55], [-1.74, 1.77, 17.05], [3.97, 7.58, 19.1], [2.49, 11.03, 33.33], [3.91, 8.19, 33.46], [-2.48, 3.21, 31.06], [1.78, 8.9, 31.06], [2.49, 11.03, 28.69], [3.91, 8.19, 28.69], [-2.48, 3.21, 26.37], [1.78, 8.9, 26.36], [2.5, 11.0, 24.08], [3.9, 8.18, 23.88], [-2.46, 3.17, 21.72], [1.78, 8.9, 21.43], [-0.35, 2.5, 33.33], [-6.04, 6.77, 33.46], [1.78, 1.79, 31.06], [6.04, 7.48, 31.06], [-0.35, 2.5, 28.69], [-6.04, 6.77, 28.69], [1.78, 1.79, 26.37], [6.02, 7.48, 26.35], [-0.33, 2.5, 24.08], [-6.04, 6.77, 23.89], [1.78, 1.79, 21.45], [6.01, 7.54, 21.64], [1.07, 6.77, 33.33], [2.49, 3.92, 33.46], [3.2, 6.06, 31.06], [0.36, 4.64, 31.06], [1.07, 6.77, 28.69], [2.49, 3.92, 28.69], [3.2, 6.04, 26.35], [0.36, 4.64, 26.37], [1.07, 6.79, 24.08], [2.5, 3.91, 23.89], [3.12, 6.02, 21.64], [0.38, 4.66, 21.72], [5.33, 5.35, 33.33], [-0.35, 9.61, 33.46], [0.36, 11.74, 31.06], [-2.49, 10.32, 31.06], [5.33, 5.35, 28.69], [-0.35, 9.61, 28.69], [0.36, 11.76, 26.35], [-2.47, 10.32, 26.35], [5.33, 5.34, 24.03], [-0.34, 9.61, 23.89], [0.43, 11.77, 21.64], [-2.45, 10.25, 21.64], [-3.2, 8.19, 33.33], [-1.77, 5.35, 33.46], [-1.06, 7.48, 31.06], [-3.91, 6.06, 31.06], [-3.19, 8.19, 28.69], [-1.77, 5.35, 28.69], [-1.06, 7.48, 26.37], [-3.91, 6.05, 26.37], [-3.22, 8.18, 24.08], [-1.77, 5.35, 24.03], [-1.09, 7.52, 21.73], [-3.94, 6.02, 21.72]], "relaxed_positions_A": [[-1.78, 5.33, 6.86], [3.55, 10.65, 8.46], [-1.77, 5.33, 10.25], [-3.55, 3.55, 12.02], [-1.78, 5.33, 13.79], [-3.47, 3.49, 15.57], [-1.77, 5.34, 17.46], [3.03, 11.09, 19.29], [-1.78, 8.88, 6.86], [-3.55, 7.1, 8.46], [-1.77, 8.88, 10.25], [-3.55, 7.11, 12.02], [-1.78, 8.88, 13.79], [-3.62, 7.03, 15.58], [-1.82, 8.88, 17.06], [-3.12, 7.64, 19.29], [-5.33, 8.88, 6.86], [-0.0, 14.21, 8.46], [-5.33, 8.88, 10.25], [0.0, 0.0, 12.02], [1.78, 1.78, 13.79], [-0.05, 0.06, 15.53], [1.78, 1.79, 17.31], [-6.67, 6.69, 19.09], [1.78, 5.33, 6.86], [-0.0, 3.55, 8.46], [1.78, 5.33, 10.25], [0.0, 3.55, 12.02], [1.78, 5.33, 13.79], [0.07, 3.63, 15.57], [1.77, 5.37, 17.06], [-0.43, 3.04, 19.29], [1.78, 8.88, 6.86], [-0.0, 7.1, 8.46], [1.78, 8.88, 10.25], [0.0, 7.11, 12.02], [1.78, 8.88, 13.79], [-0.08, 7.17, 15.57], [1.78, 8.89, 17.31], [0.54, 6.69, 19.29], [1.78, 12.43, 6.86], [-0.0, 10.65, 8.46], [-5.33, 5.33, 10.25], [0.0, 10.66, 12.02], [-5.33, 5.33, 13.79], [0.05, 10.71, 15.53], [1.77, 12.38, 17.06], [-0.42, 10.23, 19.09], [-1.78, 12.43, 6.86], [-3.55, 10.65, 8.46], [-1.77, 12.44, 10.25], [3.55, 3.55, 12.02], [5.33, 5.33, 13.79], [-3.5, 10.6, 15.53], [-1.77, 12.44, 17.39], [3.13, 3.99, 19.09], [5.33, 8.88, 6.86], [3.55, 7.1, 8.46], [-1.77, 1.78, 10.25], [3.55, 7.11, 12.02], [-1.78, 1.78, 13.79], [3.5, 7.06, 15.54], [-1.72, 1.78, 17.06], [3.99, 7.55, 19.09], [2.49, 11.03, 33.21], [3.91, 8.19, 33.34], [-2.49, 3.21, 30.94], [1.78, 8.9, 30.94], [2.49, 11.03, 28.57], [3.91, 8.19, 28.57], [-2.48, 3.21, 26.31], [1.78, 8.9, 26.3], [2.5, 11.02, 24.09], [3.89, 8.17, 23.87], [-2.45, 3.17, 21.75], [1.78, 8.89, 21.5], [-0.36, 2.5, 33.21], [-6.04, 6.76, 33.34], [1.78, 1.79, 30.94], [6.04, 7.48, 30.94], [-0.35, 2.5, 28.57], [-6.04, 6.76, 28.57], [1.78, 1.79, 26.3], [6.03, 7.47, 26.29], [-0.34, 2.51, 24.09], [-6.05, 6.78, 23.87], [1.78, 1.79, 21.5], [6.02, 7.53, 21.65], [1.07, 6.76, 33.21], [2.49, 3.92, 33.34], [3.2, 6.05, 30.94], [0.36, 4.63, 30.94], [1.07, 6.76, 28.57], [2.49, 3.92, 28.57], [3.2, 6.04, 26.29], [0.36, 4.63, 26.31], [1.06, 6.77, 24.09], [2.5, 3.9, 23.87], [3.14, 6.03, 21.66], [0.4, 4.67, 21.75], [5.33, 5.34, 33.21], [-0.35, 9.61, 33.34], [0.36, 11.74, 30.94], [-2.49, 10.32, 30.94], [5.33, 5.34, 28.57], [-0.35, 9.61, 28.57], [0.36, 11.75, 26.29], [-2.47, 10.32, 26.29], [5.33, 5.34, 24.06], [-0.33, 9.62, 23.87], [0.42, 11.76, 21.65], [-2.46, 10.25, 21.65], [-3.2, 8.19, 33.21], [-1.78, 5.34, 33.34], [-1.06, 7.47, 30.94], [-3.91, 6.05, 30.94], [-3.19, 8.19, 28.57], [-1.77, 5.34, 28.57], [-1.06, 7.48, 26.31], [-3.91, 6.05, 26.31], [-3.2, 8.17, 24.09], [-1.77, 5.34, 23.98], [-1.09, 7.51, 21.75], [-3.95, 6.02, 21.75]], "largest_force_eV_per_A": 0.025}, "run_times": ["structure search with the learned potential PET-MAD and D3 (124 atoms): 211 s on 16 vCPUs (AMD EPYC).", "r²SCAN+rVV10 relaxation of a slab in our DFT code, 7 runs (60 to 124 atoms): 67 to 408 s each on 16 vCPUs (AMD EPYC, Intel Xeon).", "r²SCAN+rVV10 single point of a slab in our DFT code, 3 runs (124 atoms): 156 to 228 s each on 60 vCPUs (Intel Xeon).", "r²SCAN+rVV10 single point of a slab in our DFT code, 4 runs (60 to 64 atoms): 74 to 106 s each on 16 vCPUs (AMD EPYC, Intel Xeon)."]}